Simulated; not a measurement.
{"formula": "LiCrBO3", "space_group": "P-1", "property": "orbital make-up of the electronic states", "method": {"name": "r²SCAN+U (U = 1 eV on Cr), with Löwdin's projections of the states", "program": "our DFT code", "known_error": "In our tests on eleven compounds of Cr to Ni, VASP's U, which acts on other orbitals than our DFT code's, gave the d states 1 to 9 points more of the valence edge, in one made the lowest empty state another band's, and moved the d states' centre up by up to 0.4 eV and the anion's p down by up to 0.6 in the five where those were compared, while another choice of orbitals often changes a share by 10 to 60% of itself."}, "notes": ["Our DFT code projects the states on free atoms' orbitals, made orthogonal by Löwdin's method, and our own script averages over energy, so counts and shares are approximate.", "A shell's centre is the mean energy of the middle 80% of its filled states, over all its element's atoms, and its marks are the means around their 10% and 90% points. Its count includes its share of the bonds, so a formally empty shell has one too.", "What a shell has below the lowest energy that is counted, as in the 2s bands of N, O and F, is left out, so its count can be short.", "Energies are from the valence-band top, and states are counted down to −12 eV. A shell may have gaps between its marks, so its centre is a mean and needn't be a level. Weight in a distant band can pull a mark far out, and the centre too.", "The U lowers the filled states of the shell that it acts on and raises the empty ones, so these figures depend on its size.", "The shares of the highest filled and the lowest empty state are means over any states that are degenerate with them. Those within 0.3 eV can differ, since a flatter band nearby can outweigh that state.", "The rest of the states lies in shells that aren't named, such as most elements' outer s, or in no orbital, as between the atoms. Most metals' empty p shells aren't projected on, so their neighbours' counts and shares take in part of that weight.", "The remaining notes are on the crystal's structure and ground state.", "In our tests on oxides, the gap in r²SCAN with a U missed measured ones by 0.5 eV on average, and was about as often too wide as too narrow.", "r²SCAN+U can choose the wrong magnetic order, or give one to a crystal that really has none."], "caution": "The crystal's structure or ground state is in some doubt; see the notes after the results.", "structure": {"cell": {"a": 5.24, "b": 5.24, "c": 5.63, "alpha": 90.98, "beta": 114.83, "gamma": 119.37}, "sites": [["Li", "2i", 0.0377, 0.1101, 0.3028], ["Cr", "2i", 0.3394, 0.7263, 0.2526], ["B", "2i", 0.3184, 0.5791, 0.7438], ["O", "2i", 0.148, 0.6473, 0.8414], ["O", "2i", 0.2546, 0.2915, 0.7068], ["O", "2i", 0.4668, 0.1997, 0.3315]], "relaxed_in": "r²SCAN+U (U = 1 eV on Cr)", "starting_structure": "a calculated one from the Materials Project"}, "values": {"filled_shells": {"Cr 3d": {"electrons_per_atom": 4.4, "centre_eV": -1.59, "lower_mark_eV": -5.6, "upper_mark_eV": -0.2}, "B 2p": {"electrons_per_atom": 1.0, "centre_eV": -6.99, "lower_mark_eV": -7.7, "upper_mark_eV": -5.0}, "O 2p": {"electrons_per_atom": 5.1, "centre_eV": -5.3, "lower_mark_eV": -8.0, "upper_mark_eV": -3.1}}, "shares_within_0.3_eV_of_the_valence_band_top_percent": {"Cr 3d": 77, "O 2p": 18, "B 2p": 1, "the rest": 4}, "shares_within_0.3_eV_of_the_conduction_band_bottom_percent": {"Cr 3d": 72, "O 2p": 13, "B 2p": 6, "the rest": 9}, "shares_of_the_highest_filled_state_percent": {"Cr 3d": 75, "O 2p": 21, "B 2p": 1, "the rest": 3}, "shares_of_the_lowest_empty_state_percent": {"Cr 3d": 72, "O 2p": 10, "B 2p": 8, "the rest": 10}}, "ground_state": {"method": "r²SCAN+U", "program": "our DFT code", "energy_above_hull_meV_per_atom": 111, "magnetic_order": "antiferromagnetic"}, "notes_on_the_results": {"notes": ["The remaining notes are on the crystal's structure and ground state.", "Another structure of this formula, one from the Materials Project in space group P-6, lies 9 meV per atom below the crystal.", "The lowest calculated mixture of competing phases rests on the fitted energy of Cr, with which that metal's compounds are usually off by 0.1 eV for each of its atoms, and seldom by over 0.3. Alloys and other metal-rich compounds of Cr are left out in r²SCAN+U, and one of them might lower the mixture.", "The electrons with a U may settle in several states, and this is the lowest that a search found in this cell."]}, "run_times": {"this_property": ["Our DFT code, r²SCAN+U single point with density of states (24 atoms, 100 k-points, 880-point k-mesh for the density of states, spin-polarised): 4.7 min on 16 vCPUs (Intel Xeon)."]}}